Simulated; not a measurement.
{"formula": "TiPdPtIn", "space_group": "F-43m", "property": "optical response and colour of a metal", "method": {"name": "r²SCAN", "program": "dft", "known_error": "In our tests on 21 metals, its reflectance near 633 nm missed the measured one by 4 percentage points in the median, but by 19 to 28 in copper, TiN and AuAl₂, and in an earlier test by 38 in VN."}, "notes": ["The spectrum is that of independent particles, without local fields or spin–orbit coupling. The free electrons' damping isn't calculated, but taken as 0.1 eV. The transitions between bands are smeared by 0.1 eV, and their lifetimes, which would smooth peaks and dips, are left out.", "A reflectance is a flat surface's at normal incidence, and the colour is that of its mirror reflection in daylight. They and ε are means over polarisations. The film is free-standing and has that mean ε, and the sunlight is AM1.5G. The sphere is far smaller than the wavelength, and a value for a range is a mean over photon energy. The dip is the lowest clear local minimum from 390 to 750 nm, and its place is only rough.", "The lowest plasmon is taken as the first energy at which ε₁ rises through zero with an ε₂ under 2, or under 5 if that zero is sharp. The strongest peak of energy loss can lie far higher. Over 8 eV ε₁ often grazes zero, so the plasmon can be many eV wide, and another zero could have counted. Its energy hasn't been tested against measurement."], "values": {"unscreened_plasma_energy_of_free_electrons_eV": 3.93, "lowest_plasmon_eV": 12.64, "interband_onset_eV": null, "reflectance_percent": {"450 nm": 37, "550 nm": 44, "633 nm": 50, "650 nm": 49}, "permittivity_at_633_nm": {"ε1": 2.0, "ε2": 18}, "dip_in_reflectance": {"wavelength_nm": 440, "reflectance_percent": 37}, "interband_ε2": {"0.5 eV": 44, "0.75 eV": 59, "1 eV": 26, "1.25 eV": 21, "1.5 eV": 20, "2 eV": 17, "3 eV": 12, "5 eV": 8.1}, "colour_CIELAB": {"L*": 73, "a*": 3, "b*": 8, "C*": 8}, "sunlight_absorbed_by_an_opaque_piece_percent": 47, "daylight_through_a_10_nm_film_percent": 31, "absorption_of_a_small_sphere_in_water_um2_per_um3": {"400 to 700 nm": 14, "700 to 1350 nm": 6.7}, "mean_interband_ε2_from_800_to_2500_nm": 34}, "structure": {"cell": {"a": 6.414}, "sites": [["Ti", "4a", 0, 0, 0], ["Pd", "4c", 0.25, 0.25, 0.25], ["Pt", "4d", 0.75, 0.75, 0.75], ["In", "4b", 0.5, 0.5, 0.5]], "relaxed_in": "r²SCAN", "starting_structure": "a calculated one from the Alexandria database"}, "ground_state": {"method": "r²SCAN", "program": "dft", "energy_above_hull_meV_per_atom": 70, "magnetic_order": "none"}, "notes_on_the_results": {"notes": ["The mean ε₁ first rises through zero at 1.61 eV, but with an ε₂ of 18 that is too damped to count as a plasmon. The lowest zero that is sharp, or has little loss, is the plasmon at 12.64 eV.", "Up to 8 eV, the mean ε₂ of the transitions between bands has local peaks of 59 at 0.7 eV and 20 at 3.8 eV. It is already over 1 at 0.3 eV, the lowest energy that is looked at, so no onset is given. A clear window, in which it stays under 1 just above the plasmon, is looked for only where the plasmon lies under 5 eV.", "Between 0.5 and 5 eV, a small sphere of it in water absorbs with its most prominent peak at 2.64 eV, where its cross-section for each volume is 18 μm² per μm³ and ε is 3.3 + 11i. By 5 eV that cross-section has risen further, to 60. The sphere's plasmon needs ε₁ near −3.5 and a small ε₂."]}, "run_times": {"this_property": ["r²SCAN single point with independent-particle optics (4 atoms, 1,024 k-points, 68 bands, k·p interpolation between the k-points): 29 s on 4 vCPUs (AMD EPYC)."]}}